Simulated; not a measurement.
{"formula": "Au2HfIn", "space_group": "P4/mmm", "property": "optical response and colour of a metal", "method": {"name": "r²SCAN", "program": "dft", "known_error": "In our tests on 21 metals, its reflectance near 633 nm missed the measured one by 4 percentage points in the median, but by 19 to 28 in copper, TiN and AuAl₂, and in an earlier test by 38 in VN."}, "notes": ["The spectrum is that of independent particles, without local fields or spin–orbit coupling. The free electrons' damping isn't calculated, but taken as 0.1 eV. The transitions between bands are smeared by 0.1 eV, and their lifetimes, which would smooth peaks and dips, are left out.", "A reflectance is a flat surface's at normal incidence, and the colour is that of its mirror reflection in daylight. They and ε are means over polarisations. The film is free-standing and has that mean ε, and the sunlight is AM1.5G. The sphere is far smaller than the wavelength, and a value for a range is a mean over photon energy. The dip is the lowest clear local minimum from 390 to 750 nm, and its place is only rough.", "r²SCAN puts the filled d bands of Au too high, so any transitions from them begin too low, in a true metal by some tenths of an eV. These are the figures of the magnetic order that is given, and can change much with that order. The plasma energy and colour can be far off if the moments are false.", "The lowest plasmon is taken as the first energy at which ε₁ rises through zero with an ε₂ under 2, or under 5 if that zero is sharp. The strongest peak of energy loss can lie far higher. Over 8 eV ε₁ often grazes zero, so the plasmon can be many eV wide, and another zero could have counted. Its energy hasn't been tested against measurement.", "The remaining notes are on the crystal's structure and ground state.", "r²SCAN can give a metal moments that are too large, or that the real one lacks, and can choose the wrong order."], "caution": "The crystal's structure or ground state is in some doubt; see the notes after the results.", "structure": {"cell": {"a": 3.229, "c": 7.52}, "sites": [["Au", "2g", 0, 0, 0.2397], ["Hf", "1c", 0.5, 0.5, 0], ["In", "1d", 0.5, 0.5, 0.5]], "relaxed_in": "r²SCAN", "starting_structure": "a calculated one from the Alexandria database"}, "values": {"unscreened_plasma_energy_of_free_electrons_eV": 5.67, "least_unscreened_plasma_energy_over_polarisations_eV": 4.9, "polarisation_of_plasmon_and_onset": "across c", "lowest_plasmon_eV": 12.14, "interband_onset_eV": null, "reflectance_percent": {"450 nm": 51, "550 nm": 55, "633 nm": 58, "650 nm": 59}, "permittivity_at_633_nm": {"ε1": -5.4, "ε2": 19}, "dip_in_reflectance": {"wavelength_nm": 450, "reflectance_percent": 51}, "interband_ε2": {"0.5 eV": 53, "0.75 eV": 41, "1 eV": 35, "1.25 eV": 25, "1.5 eV": 24, "2 eV": 18, "3 eV": 16, "5 eV": 7.3}, "plasmonic_quality_−ε1/ε2_at_633_nm": 0.29, "colour_CIELAB": {"L*": 79, "a*": 2, "b*": 3, "C*": 4}, "sunlight_absorbed_by_an_opaque_piece_percent": 36, "daylight_through_a_10_nm_film_percent": 25, "width_of_hyperbolic_range_eV": 0.0, "absorption_of_a_small_sphere_in_water_um2_per_um3": {"400 to 700 nm": 15, "700 to 1350 nm": 5.0}, "mean_interband_ε2_from_800_to_2500_nm": 34}, "ground_state": {"method": "r²SCAN", "program": "dft", "energy_above_hull_meV_per_atom": 120, "magnetic_order": "antiferromagnetic", "kind_of_order_is_decided_in_this_method": false}, "notes_on_the_results": {"notes": ["The free electrons' plasma energy is 5.67 eV (6.0 across c and 4.9 along c). The plasmon is given for light polarised across c, where the crystal conducts best. That polarisation's ε₁ first rises through zero at 2.72 eV, but with an ε₂ of 16 that is too damped to count as a plasmon. The lowest zero that is sharp, or has little loss, is the plasmon at 12.14 eV.", "For light polarised across c, the ε₂ of the transitions between bands is already over 1 at 0.3 eV, the lowest energy that is looked at, so no onset is given. A clear window, in which it stays under 1 just above the plasmon, is looked for only where the plasmon lies under 5 eV.", "At 633 nm, depending on the polarisation, it reflects 61% across c and 53% along c, a contrast of 8 points.", "The absorption of a small sphere of it in water has no strong, clear peak between 0.5 and 5 eV, but rises to 72 μm² per μm³ by 5 eV. The sphere's plasmon needs ε₁ near −3.5 and a small ε₂.", "From 6.74 eV to 7.24 eV, ε₁ is negative for one polarisation and positive for another, and that is the widest of several such stretches. But to count as hyperbolic it has to be larger in size than ε₂ in both, and no such range is 0.05 eV wide. Within that stretch it comes nearest at 7.00 eV, where ε is −0.81 + 4.5i across c and 0.97 + 4.7i along c.", "The remaining notes are on the crystal's structure and ground state.", "Another structure of this formula, one from the Materials Project in space group Fm-3m, lies 54 meV per atom below the crystal.", "The magnetic order is undecided, since the lowest states are too close to rank with confidence."]}, "run_times": {"this_property": ["r²SCAN single point with independent-particle optics (8 atoms, 1,350 k-points, 135 bands, k·p interpolation between the k-points, spin-polarised): 3.6 min on 16 vCPUs (Intel Xeon)."]}}